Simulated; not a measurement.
{"formula": "AgCd2GaSe4", "space_group": "I-42m", "property": "piezoelectric response", "method": {"name": "r²SCAN+rVV10, from the Berry phases and stresses of strained cells, the Born charges and the vibrations at Γ, at 0 K, with the response to a field in r²SCAN", "program": "dft", "known_error": "In our tests of r²SCAN on three crystals like wurtzite, d₃₃ was 2 to 20% from the measured one, and a soft crystal's coefficients, or those whose electrons' and atoms' parts largely cancel, can be much further off."}, "notes": ["The coefficients are the independent ones of one domain, in Voigt's notation, with x along a and y in the plane of a and b. e is for a held strain, and d for a free crystal.", "The remaining notes are on the crystal's structure and ground state.", "r²SCAN+rVV10 puts Cu's and Ag's filled d levels too high, so such a compound's gap is typically 0.6 to 1.1 eV too narrow, and can close."], "caution": "Some of these results are doubtful; see the notes after them.", "values": {"largest_longitudinal_e_C_per_m2": 0.25, "largest_longitudinal_d_pC_per_N": 5.5, "largest_shear_d_pC_per_N": 11.6, "size_of_hydrostatic_d_pC_per_N": 0.0, "largest_longitudinal_g_mV_m_per_N": 59.8, "largest_thickness_coupling_k2_percent": 0.8, "largest_shear_thickness_coupling_k2_percent": 3.1, "largest_clamped_film_e31f_C_per_m2": 0.27, "largest_harvesting_figure_GPa": 0.8, "e_C_per_m2": {"e14": -0.25, "e36": -0.13}, "d_pC_per_N": {"d14": -11.6, "d36": -5.5}, "elastic_constants_GPa": {"C11": 71.4, "C12": 51.5, "C13": 51.1, "C33": 65.5, "C44": 22.0, "C66": 23.4}}, "structure": {"cell": {"a": 6.056, "c": 11.52}, "sites": [["Ag", "2a", 0, 0, 0], ["Cd", "4d", 0, 0.5, 0.25], ["Ga", "2b", 0, 0, 0.5], ["Se", "8i", 0.2333, 0.2333, 0.383]], "relaxed_in": "r²SCAN+rVV10", "starting_structure": "a calculated one from the Alexandria database"}, "ground_state": {"method": "r²SCAN+rVV10", "program": "dft", "energy_above_hull_meV_per_atom": 2, "magnetic_order": "none"}, "notes_on_the_results": {"notes": ["The longitudinal e is largest in size along (x, y, z) = (0.58, 0.58, 0.58), at −0.25 C/m². Of that, +0.73 comes from the electrons with the atoms held, and −0.98 from the atoms' shifts.", "A plate's most nearly longitudinal thickness vibration has a coupling k² of up to 0.8%, with the plate's normal along (x, y, z) = (0.57, 0.57, 0.58). Along it, the static permittivity with the cell held is 10.2, and the stiffness against stretching is 87 GPa. A shear thickness vibration's k² is up to 3.1%, with the normal along the lattice's [110].", "In a film that its substrate holds in the plane, the transverse coefficient e₃₁,f, which is the charge on its faces for a stretch in the plane, is up to 0.27 C/m² in size, with the film's normal along (x, y, z) = (0.56, 0.56, 0.62). The harvesting figure e₃₁,f²/ε is up to 0.8 GPa, with the normal along (x, y, z) = (0.56, 0.56, 0.62), where the film's relative permittivity is 10.2.", "In size, the largest longitudinal d is 5.5 pC/N, along (x, y, z) = (0.58, 0.58, 0.58). The largest voltage coefficient g of a plate with electrodes on its faces, which is d over the free crystal's permittivity, both along its normal, is 59.8 mV m/N, along (x, y, z) = (0.57, 0.57, 0.58). The largest shear coefficient of any cut is 11.6 pC/N in size, with the field along a, and the shear in the plane normal to the field. The crystal isn't polar, so an equal pressure on all sides gives no polarisation.", "The electrons' and the atoms' parts largely cancel, so e and the figures that follow from it are rough."]}, "run_times": {"this_property": ["r²SCAN+rVV10 finite-difference Γ-point phonons with their ground state (8 atoms, 5×5×5 k-mesh): 1.7 min on 16 vCPUs (AMD EPYC).", "r²SCAN DFPT permittivity and Born charges with their ground state (8 atoms, 5×5×5 k-mesh, 10×10×10 k-mesh for the field's response in a reduced basis): 5.2 min on 16 vCPUs (AMD EPYC).", "r²SCAN+rVV10 single point with Berry-phase polarisation (8 atoms, 8×8×8 k-mesh): 2.8 min on 4 vCPUs (AMD EPYC).", "r²SCAN+rVV10 single point with Berry-phase polarisation, 4 runs (8 atoms, 8×8×8 k-mesh): 33 to 57 s each on 16 vCPUs, summing to 3.0 min.", "Together these used 2.8 vCPU-hours."]}}